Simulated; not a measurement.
{"formula": "SiO2", "space_group": "P4_12_12", "property": "surface energy and band edges", "of": {"face": "(0 0 1)", "termination": "O, with Si at 1.25 Å beneath it as cut"}, "method": {"name": "r²SCAN on a slab, with HSE06 for the band edges that are marked so", "program": "dft", "known_error": "In our tests on ten faces, ionisation energies were on average 0.4 eV off in HSE06 and 0.8 in r²SCAN, and up to 1.1 and 1.7 too low (MgO), and seven faces' affinities 0.3 and 0.4 eV off on average, and up to 0.9 and 1.2; the surface energy is untested."}, "notes": ["The cut parts groups that share a corner in the crystal, and leaves the bridging O on only one of them. Such a face may bond again in a way that wasn't found, and lie much lower.", "The band edges are the crystal's own, and leave out the face's states in the gap.", "The cut isn't flat, but goes round some atoms.", "The cut breaks 8.1 Si–O (1.61 Å) bonds per nm², for the two new faces together.", "The slab is bare and stoichiometric. A learned potential (PET-OMat) chose its cut and starting positions, from which r²SCAN relaxed it, with its middle held. A reconstruction may have been missed.", "The remaining notes are on the crystal's structure and ground state.", "A real form can lie above another if it is made at high pressure or temperature. DFT can also misrank two forms, as r²SCAN puts rutile above anatase, and hcp Co above bcc.", "The gap in r²SCAN is typically 20 to 30% too narrow, by our tests."], "caution": "Some of these results are doubtful; see the notes after them.", "values": {"surface_energy_J_per_m2": 2.26, "ionisation_energy_eV": 10.19, "electron_affinity_eV": 3.85, "ionisation_energy_hse06_eV": 11.11, "electron_affinity_hse06_eV": 3.6, "gap_at_face_eV": 4.49, "filled_surface_states_above_valence_top_eV": 1.58, "empty_surface_states_below_conduction_bottom_eV": 0.27, "tensile_surface_stress_averaged_over_directions_N_per_m": -0.4, "outer_atoms_move_out_from_slab_middle_A": {"O": -0.61}}, "measured": ["Measured on SiO2 (amorphous): electron affinity 0.9 eV (298 K).", "Measured on SiO2 (phase not stated): electron affinity 0.9 eV.", "Measured on SiO2 (amorphous): ionisation energy 9.4 eV.", "Measured on SiO2 (amorphous): mean surface energy 0.259 J/m² (296 K, surface in air, HF solution calorimetry).", "Measured on SiO2 (amorphous): mean surface energy 0.26 J/m² (296 K, total surface energy, anhydrous, heat of solution)."], "structure": {"cell": {"a": 4.984, "c": 6.926}, "sites": [["Si", "4a", 0.1982, 0.1982, 0], ["O", "8b", 0.1081, 0.7616, 0.4309]], "relaxed_in": "r²SCAN", "starting_structure": "a measured one from the Crystallography Open Database", "slab": {"atoms": 36, "thickness_A": 20.8, "surface_cell": {"a": 4.98, "b": 4.98, "gamma": 90.0}}}, "ground_state": {"method": "r²SCAN", "program": "dft", "energy_above_hull_meV_per_atom": 7, "magnetic_order": "none"}, "notes_on_the_results": {"notes": ["Relaxing moves O atoms by up to 1.4 Å, so the values are of a face that has rearranged, and may no longer end as it was cut.", "The face's states suggest that broken Si–O bonds are left dangling, and a face that rebonds can have a far lower energy and other band edges.", "The gap is wider than any in our tests, so the band edges may be off by more than in those.", "Another cut of this face gives 2.21 J/m².", "The remaining notes are on the crystal's structure and ground state.", "The crystal lies 7 meV per atom above another structure of this formula, a measured one (COD 9005017) in space group P3_221."]}, "run_times": {"this_property": ["The learned potential PET-OMat, first guess at the structure, which DFT may not use (12 atoms): 11 s on 4 vCPUs (Intel Xeon).", "The learned potential PET-OMat, screening and relaxations of candidate slabs, 4 runs (at most 128 atoms): from 2.0 min (1 face) to 18 min (14 faces) on 16 vCPUs, summing to 28 min.", "r²SCAN relaxation in a fixed cell, 8 runs (cell with vacuum): from 12 s (36 atoms, 12 k-points, 7 steps) to 78 s (120 atoms, 4 k-points, 10 steps) on 16 vCPUs (AMD EPYC), summing to 4.2 min.", "r²SCAN single point, 7 runs (cell with vacuum): from 14 s (36 atoms, 25 k-points) to 44 s (120 atoms, 9 k-points) on 16 vCPUs (AMD EPYC), summing to 2.5 min.", "r²SCAN single point, 8 runs: from 7 s (12 atoms, 75 k-points) to 26 s (24 atoms, 25 k-points, cell with vacuum) on 4 vCPUs (AMD EPYC), summing to 2.1 min.", "r²SCAN single point with band energies, 4 runs (cell with vacuum): from 23 s (36 atoms, 25 k-points, bands at 28 k-points) to 93 s (120 atoms, 9 k-points, bands at 17 k-points) on 16 vCPUs (AMD EPYC), summing to 3.2 min.", "r²SCAN single point with band energies, 2 runs (12 atoms, bands at 1 k-point): 7 s (32 k-points) and 7 s (75 k-points) on 4 vCPUs (AMD EPYC).", "HSE06 single point (12 atoms, 32 k-points): 9 s on 16 vCPUs (AMD EPYC).", "HSE06 single point, 4 runs (cell with vacuum): from 69 s (24 atoms, 9 k-points) to 17 min (72 atoms, 4 k-points) on 16 vCPUs (AMD EPYC), summing to 23 min.", "Together these used 16 vCPU-hours.", "These runs were for 4 cuts of its faces together."]}}